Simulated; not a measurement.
{"formula": "Rb2MoF6", "space_group": "P-3m1", "property": "magnetic ground state among collinear orders", "method": {"name": "r²SCAN+U (U = 2.7 eV on Mo)", "program": "dft", "known_error": "On oxides and halides with a U in our tests, it told rightly whether a magnet has a net moment or is an antiferromagnet in 158 of 184, missed measured ordered moments by 0.3 μB on average, and gave an order to 10 of 11 that really have none. Its competing phases and elements may have used any of our builds. Put on one zero, their energies agreed within 0.13 meV per atom in nine of ten, but about one magnetic run in fifty ended in another state."}, "notes": ["The moments are spins alone, and a site's is that within a sphere whose radius is about 0.4 of its atom's shortest bond. That holds only a third to three quarters of a 4d or 5d ion's spin.", "The gap in r²SCAN+U may be too narrow, but a U on Mo or W can also open a gap in a crystal that is really a metal."], "caution": "Some of these results are doubtful; see the notes after them.", "structure": {"cell": {"a": 5.993, "c": 4.808}, "sites": [["Rb", "2d", "1/3", "2/3", 0.2972], ["Mo", "1a", 0, 0, 0], ["F", "6i", 0.1569, 0.8431, 0.7704]], "relaxed_in": "r²SCAN+U (U = 2.7 eV on Mo)", "starting_structure": "a calculated one, made by putting other elements into a structure from the Materials Project or the Crystallography Open Database and relaxing it with the learned potential PET-OMat"}, "values": {"magnetic_order": "ferromagnetic", "kind_of_order_is_decided_in_this_method": false, "net_moment_μB_per_formula_unit": 2.0, "magnetisation_T": 0.16, "site_moments_μB": {"Mo": 1.11, "F": 0.03}, "list_of_orders": [{"order": "spins opposed in all of the Mo–Mo pairs at 4.81 Å and 2/3 at 5.99 Å", "energy_meV_per_magnetic_atom": -0.1}, {"order": "spins opposed in none of the Mo–Mo pairs at 4.81 Å and 2/3 at 5.99 Å", "energy_meV_per_magnetic_atom": -0.1}, {"order": "spins opposed in all of the Mo–Mo pairs at 4.81 Å and none at 5.99 Å", "energy_meV_per_magnetic_atom": 0.0}, {"order": "parallel spins", "energy_meV_per_magnetic_atom": 0}]}, "ground_state": {"method": "r²SCAN+U", "program": "dft", "energy_above_hull_meV_per_atom": 0}, "notes_on_the_results": {"notes": ["By their coarse meshes of k-points, the list's energies can be several meV off.", "The lowest orders that were compared lie within 1 meV per magnetic atom of each other, so in this method the crystal would order only below about 10 K, if at all, unless other pairs of spins couple more strongly.", "The magnetic order is undecided, since the lowest states are too close to rank with confidence. One of them has opposed spins and no net moment, and the values are for another.", "No state is clearly lower than this one, of those found from five collinear starts. The list's distances and energies, per Mo, are from rougher runs with fewer k-points, on the structure relaxed from parallel spins. With the full k-points, and relaxed only where that promised a gain, the best other state lies 0.1 meV per Mo lower. That is so slight that parallel spins are shown by convention. The gap depends on the order: in r²SCAN+U and on the same k-points, another state, with opposed spins and no net moment, has a gap that is 0.14 eV wider. The list leaves out the state without moments, which lies at +2096.", "The electrons with a U may settle in several states, and this is the lowest that a search found in this cell."]}}